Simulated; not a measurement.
{"formula": "C22H20N2O18U2", "space_group": "P-1", "property": "magnetic ground state among collinear orders", "method": {"name": "r²SCAN+rVV10", "program": "dft", "known_error": "On compounds of Ce, Yb and the actinides in our tests, it told rightly whether a magnet has a net moment or is an antiferromagnet in 29 of 41, and gave moments to 30 of 43 that have no magnetic order."}, "notes": ["The values leave out spin–orbit coupling.", "The gap in r²SCAN+rVV10 is typically 20 to 30% too narrow, by our tests.", "With spin–orbit coupling a gap in r²SCAN+rVV10 is usually too narrow, so it needn't be nearer the real one than the gap without."], "values": {"magnetic_order": "none", "kind_of_order_is_decided_in_this_method": true, "net_moment_μB_per_formula_unit": 0.0}, "structure": {"cell": {"a": 7.123, "b": 8.565, "c": 11.182, "alpha": 97.7, "beta": 98.05, "gamma": 107.88}, "sites": [["N", "2i", 0.1176, 0.128, 0.3622], ["H", "2i", -0.0031, 0.1567, 0.3229], ["H", "2i", 0.0031, 0.6425, 0.7807], ["H", "2i", 0.0745, 0.2143, 0.5333], ["H", "2i", 0.0878, 0.6317, 0.9324], ["H", "2i", 0.1649, 0.0405, 0.1922], ["H", "2i", 0.1715, 0.5737, 0.4244], ["H", "2i", 0.351, 0.1327, 0.6415], ["H", "2i", 0.4137, 0.4692, 0.6739], ["H", "2i", 0.4397, 0.9459, 0.2814], ["H", "2i", 0.5001, 0.6811, 0.7466], ["U", "2i", 0.3754, 0.2535, 0.9525], ["C", "2i", 0.0839, 0.3612, 0.7519], ["C", "2i", 0.1381, 0.6588, 0.8468], ["C", "2i", 0.1651, 0.1564, 0.4854], ["C", "2i", 0.2147, 0.056, 0.2901], ["C", "2i", 0.2425, 0.5333, 0.8077], ["C", "2i", 0.2585, 0.6237, 0.5983], ["C", "2i", 0.2749, 0.838, 0.874], ["C", "2i", 0.3174, 0.1089, 0.5421], ["C", "2i", 0.3657, 0.5747, 0.7046], ["C", "2i", 0.3682, 0.0064, 0.3429], ["C", "2i", 0.4207, 0.0294, 0.4709], ["O", "2i", 0.0621, 0.6529, 0.3284], ["O", "2i", 0.1243, 0.2376, 0.7867], ["O", "2i", 0.1928, 0.74, 0.6106], ["O", "2i", 0.2025, 0.9535, 0.8649], ["O", "2i", 0.2019, 0.2465, 0.0541], ["O", "2i", 0.2459, 0.5335, 0.49], ["O", "2i", 0.3701, 0.5176, 0.9093], ["O", "2i", 0.4508, 0.7485, 0.1484], ["O", "2i", 0.4617, 0.8647, 0.9072]], "relaxed_in": "r²SCAN+rVV10", "starting_structure": "a measured one from the Crystallography Open Database"}, "ground_state": {"method": "r²SCAN+rVV10", "program": "dft", "energy_above_hull_meV_per_atom": 169}, "notes_on_the_results": {"notes": ["No moments survive from a start with parallel spins."]}}